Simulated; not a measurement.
{"formula": "FrBrF4", "space_group": "Immm", "property": "refractive index and optical absorption", "method": {"name": "r²SCAN by independent particles, moved to HSE06's gap, without excitons, local fields, phonons or spin–orbit coupling", "program": "dft", "known_error": "In our tests on 54 crystals with direct gaps over 1.2 eV, it missed the refractive index measured below the gap by 3% on average, while Abbe numbers were about a quarter too high, and absorption near the edge was often only half the measured."}, "notes": ["Local fields, which are strong in a molecule or a molecular ion, would lower the index most along its bonds, and can halve the birefringence.", "The onsets rest on HSE06's gap, which is too narrow in such halides, and leave out excitons, which lower a real edge and so take back part of that error. In our tests on five, that gap lay from 1.5 eV under the measured edge of absorption to 0.3 above it.", "Coordinates of k are in the reciprocal axes of the conventional cell.", "The remaining notes are on the crystal's structure and ground state.", "Nearly all the compounds of Fr from which the hull is built are copies of like elements' compounds, so a missing competing phase is likelier than usual.", "The gap of a halide in r²SCAN is typically 25 to 35% too narrow, by our tests."], "values": {"refractive_index_at_long_wavelengths": 1.66, "electronic_permittivity": 2.76, "refractive_index_at_589_nm": 1.69, "refractive_index_at_589_nm_by_polarisation": {"along a": 1.46, "along b": 1.78, "along c": 1.79}, "birefringence_at_long_wavelengths": 0.305, "birefringence_at_589_nm": 0.33, "abbe_number": 38, "onset_of_direct_absorption_at_1_per_μm_eV": 5.58, "onset_above_band_gap_eV": 0.44, "onset_of_direct_absorption_at_10_per_μm_eV": 6.62, "direct_absorption_at_589_nm_per_μm": 0, "efficiency_of_an_ideal_solar_cell_0.5_μm_thick_by_direct_absorption_percent": 0.0}, "structure": {"cell": {"a": 5.644, "b": 7.032, "c": 12.489}, "sites": [["Fr", "4i", 0, 0, 0.2171], ["Br", "2b", 0, 0.5, 0.5], ["Br", "2d", 0.5, 0, 0.5], ["F", "4g", 0, 0.2288, 0], ["F", "4j", 0.5, 0, 0.3459], ["F", "8l", 0, 0.3108, 0.3898]], "relaxed_in": "r²SCAN", "starting_structure": "a guess, made by putting other elements into another crystal's structure, with its cell estimated from like compounds, by learned potentials and a fit to DFT's volumes"}, "ground_state": {"method": "r²SCAN", "program": "dft", "energy_above_hull_meV_per_atom": 0, "magnetic_order": "none"}, "notes_on_the_results": {"notes": ["Every transition is moved up by 1.29 eV, which makes the least direct gap 5.15 eV, as in HSE06. That is also its band gap.", "The transition across r²SCAN's least direct gap, at the zone-boundary point k = (0, 0, 1), is forbidden or nearly so: its Kane energy 2|p|²/m is under 0.01 eV. The first transition at that point whose mean Kane energy is 1 eV or more lies 1.44 eV higher.", "Direct absorption that is under 1 per μm, but can still matter in a thick piece, begins at the least direct gap of 5.15 eV.", "Some polarisation reaches 1 per μm at 5.55 eV, and at 5.63 eV all of them do, a spread of 0.09 eV. By axis, it is first reached at 5.55 eV along a, 5.62 eV along b and 5.63 eV along c.", "Up to 12 eV, the mean ε₂, smoothed by 0.1 eV, has peaks of 0.20 at 5.9 eV, 10 at 6.9 eV, 6.5 at 8.8 eV and 0.46 at 10.3 eV."]}, "run_times": {"this_property": ["HSE06 single point with band energies (12 atoms, 32 k-points, bands at 3 k-points): 10 s on 16 vCPUs (Intel Xeon).", "r²SCAN single point with independent-particle optics, 2 runs (12 atoms, 72 k-points): 9 s (1 k-point for the optics, 26 empty bands) and 8.0 min (48 empty bands, k·p interpolation between the k-points) on 4 vCPUs.", "Together these used 35 vCPU-minutes."]}}